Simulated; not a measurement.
{"property": "hyperfine couplings of a paramagnetic defect, as ESR and ENDOR would see them", "host": "Hf₀.₅Zr₀.₅O₂ in hafnia's polar orthorhombic form, with Hf and Zr in alternate (001) planes", "formula": "HfZrO4", "defect": "Sc on a site of Hf next to a vacancy of O", "symbol": "Sc_Hf–v_O", "charge": 2, "spin_S": "1/2", "lies_on": "site 2 of O's 4 kinds (2 Hf and 1 Zr at a mean 2.11 Å in the crystal)", "method": "Every coupling is calculated by DFT, and not measured, in the plane-wave PAW program VASP 6.6.1 (a patched build), with the tensors as in Szász, Hornos, Marsman and Gali (Phys. Rev. B 88, 075202). Each is under its method's name: the screened hybrid HSE06; DD-PBE0, an unscreened hybrid with a share of 1/ε∞ = 0.205 of exact exchange (with ε∞ from r²SCAN in our DFT code); the meta-GGA r²SCAN; or the GGA PBEsol. With less exact exchange a trapped carrier tends to spread further. The cell has 144 sites, on r²SCAN's lattice from our DFT code, with the Γ point alone, a cutoff of 400 eV and the PAW files Hf_sv, O, Sc_sv and Zr_sv_GW. The starting structure and the spin came from an earlier search over sites, shapes and spins, in r²SCAN and HSE06 in our DFT code. HSE06 relaxed it at that spin, aiming at forces under 0.05 eV/Å. Each method was then made self-consistent at that one structure and spin, from HSE06's orbitals. The contact term includes VASP's perturbative term for the core's polarisation at O and Sc, which VASP finds with a GGA's potential in every method. It leaves out the frozen core's polarisation at Hf and Zr. No quadrupole coupling is given for Hf, as the field gradient there depends too much on the PAW file or on spin–orbit coupling. The calculation is scalar-relativistic, with no spin–orbit coupling, and so has no g shift and no orbital term. It has no vibrations either. Nuclear spins, moments and abundances are from EasySpin's table, after Stone (IAEA INDC(NDS)-0658 and 0650).", "lab_check": "For nuclei other than transition-metal guests' own, the method passed its check against 73 measured couplings of 45 centres: HSE06's median error in a coupling's size was 7%, with 65 within 30%. DD-PBE0's was 7%, r²SCAN's 10% and PBEsol's 19%. HSE06's median error in 16 measured quadrupole couplings' sizes was 8%, and 58 of 71 centres had the point group of their source's model. Signs weren't checked, and many of the measured values were read from abstracts or from others' tables. Another 8 measured centres have no finished calculation.", "known_error": "In tests in HSE06 on a few centres, the largest coupling of the atom with the most spin changed by up to 7% in a cell twice as large (5 centres, in SiC, AlN, Si₃N₄ and HfO₂), by up to 3% with a higher cutoff and finer grids (9 centres), and by under 1% when relaxed further (10). In the first two of those tests, weaker couplings changed by up to 11% and 6%. All of those were at the Γ point. For five more centres in smaller cells of InGaZnO₄, In₂O₃ and ZnO, three of them at a mean-value point, the higher cutoff and finer grids changed none by over 4%. In narrower gaps the spin reaches further, and the errors are larger: for Se⁺ in Si, in PBEsol, 512 sites on a mesh changed the nearest Si's coupling by about 20%, and a weaker one by over a factor of two. Each PAW file was tested on a few small radicals or free ions, against all-electron X2C in PySCF in the same functional, with the coupling's operator by our own code. Each isotope below has VASP's error in a for the worst test with s-like spin, and for the worst with pure p or d spin, whose a comes from polarisation alone, where there was such a test. Those errors are percentages of the all-electron HSE06 value, and a positive one lies on the side away from zero. With p or d spin, much of r²SCAN's and PBEsol's difference from HSE06 in a is this error in the core's treatment, so b and the atoms' spins compare the functionals more fairly. The field gradients weren't tested in that way. Quadrupole couplings of B, Zn, Ga, Ge and In may be somewhat off. Searching 61 defects again, with three times the random moves, found a lower state at 7 of their 183 stable charges (4%).", "definitions": "Couplings are for H = S·A·I, with the state's whole spin S, and include the sign of the isotope's magnetic moment. The isotropic part a is the contact term. The axial part b is half of the dipolar principal value of largest size, so an axial tensor has a + 2b along its axis and a − b across it. At g = 2, 28.0 MHz splits a line by 1 mT. Vzz is the electric field gradient's principal value of largest size, and η is |Vxx − Vyy|/|Vzz|. In the methods other than HSE06, b and Vzz are from the principal values whose axes lie nearest to HSE06's. An atom's spin is the net spin, in electrons, of all the space that is nearer to it than to any other atom, so a vacancy's is shared among its neighbours. The parts by angular momentum are those within its PAW sphere, which misses much of a diffuse orbital and can take in some of a neighbour's. Places are in Å from the defect's middle. They and the axes are in the Cartesian frame of the primitive cell below. A small v is a vacancy.", "notes": ["A small a of Zr is rough, and wasn't used in finding the point group. The couplings were calculated with VASP's fine grid doubled. "], "structure_in_HSE06": {"in_words": "One Sc lies on a 7-fold site of Hf, with 6 O at 2.05 to 2.24 Å. A 3-fold site of O is empty, 2.31 Å from the Sc.", "atoms_as_element_x_y_z_spin": ["Sc 0.50 -0.97 0.37 -0.01", "O 1.53 -2.17 -0.93 0.00", "O 1.68 -2.09 1.64 0.00", "O -0.95 -1.74 1.65 0.02", "O 1.87 0.39 -0.44 0.02", "O -1.17 2.98 -0.88 0.00", "O -1.15 -1.66 -0.92 0.00", "O 0.96 0.34 2.12 0.81", "Zr 0.15 2.06 -2.36 0.00", "Hf -2.43 2.05 0.45 0.00", "O -1.57 0.93 1.99 0.03", "O -3.02 0.33 -0.41 0.00", "O -1.64 0.98 -2.90 0.00", "O 1.41 3.00 -0.95 0.00"]}, "spin_on_all_atoms_by_element": {"HSE06": {"Hf": -0.01, "O": 1.04, "Sc": -0.01, "Zr": -0.03}, "DD-PBE0": {"Hf": 0.0, "O": 1.04, "Sc": -0.01, "Zr": -0.03}, "r²SCAN": {"Hf": -0.01, "O": 1.04, "Sc": -0.01, "Zr": -0.03}, "PBEsol": {"Hf": -0.01, "O": 1.04, "Sc": -0.01, "Zr": -0.02}}, "isotopes": {"⁴⁵Sc": {"I": "7/2", "γ/2π_MHz/T": 10.359, "Q_barn": -0.22, "natural_abundance_percent": 100.0, "tests_on_radicals": {"with pure d spin": {"all_electron_a_in_HSE06_MHz": -230, "VASP's_error_percent": {"HSE06": 3, "r²SCAN": -24, "PBEsol": 4}}, "with s-like spin": {"all_electron_a_in_HSE06_MHz": 1569, "VASP's_error_percent": {"HSE06": -4, "r²SCAN": 1, "PBEsol": -4}}, "VASP's_error_in_b_in_HSE06_percent": 13}}, "¹⁷O": {"I": "5/2", "γ/2π_MHz/T": -5.774, "Q_barn": -0.0256, "natural_abundance_percent": 0.038, "tests_on_radicals": {"with s-like spin": {"all_electron_a_in_HSE06_MHz": -275, "VASP's_error_percent": {"HSE06": 3, "r²SCAN": 15, "PBEsol": 6}}, "with pure p spin": {"all_electron_a_in_HSE06_MHz": -58.8, "VASP's_error_percent": {"HSE06": 5, "r²SCAN": 69, "PBEsol": 19}}, "VASP's_error_in_b_in_HSE06_percent": 2}}, "⁹¹Zr": {"I": "5/2", "γ/2π_MHz/T": -3.975, "Q_barn": -0.176, "natural_abundance_percent": 11.22, "tests_on_radicals": {"with pure d spin": {"all_electron_a_in_HSE06_MHz": 241, "VASP's_error_percent": {"HSE06": 16, "r²SCAN": 58}}, "with s-like spin": {"all_electron_a_in_HSE06_MHz": -255, "VASP's_error_percent": {"HSE06": -12, "r²SCAN": -9, "PBEsol": -10}}, "VASP's_error_in_b_in_HSE06_percent": 0}}, "¹⁷⁷Hf": {"I": "7/2", "γ/2π_MHz/T": 1.728, "Q_barn": 3.37, "natural_abundance_percent": 18.6, "tests_on_radicals": {"with pure d spin": "none", "with s-like spin": {"all_electron_a_in_HSE06_MHz": 511, "VASP's_error_percent": {"HSE06": 10, "r²SCAN": 10, "PBEsol": 12}}, "VASP's_error_in_b_in_HSE06_percent": -7}}}, "about_the_shells": "No symmetry was imposed on the runs. The approximate point group has those of the crystal's operations that keep the nearby atoms within 0.07 Å (0.2 Å in a flexible network, if its bonds match), and the main spins and their couplings within 15%, in HSE06 or on a mesh if one was run. Spins and tensors are averaged over it, since the supercell and its k-point often have less symmetry than the defect. Where they split like nuclei by more than that, the group found is too low. A shell is the nuclei of one element that lie about as far from the defect's middle and whose principal values match within about 5% of the largest, by symmetry or by chance. Its values are their mean, and its place, neighbours and axis are those of one of them. Only the defect's own atoms, those with the most spin and the most strongly coupled are given, and none that lies nearly as close to the defect's image in the next cell. The values are for one frozen structure, whose spin can be gathered on fewer atoms than ESR finds. A real centre that hops or tunnels between like distortions shows their average, and one on another of the host's sites may differ.", "approximate_point_group": "C1", "shells": [{"nucleus": "⁴⁵Sc", "count": 1, "role": "the defect's own", "place_Å": "0.50 -0.97 0.37", "from_the_nearest_atom_with_the_most_spin_Å": 2.24, "neighbours": "6 O at 2.05 to 2.24 Å", "spin_on_each_atom": {"HSE06": -0.008, "DD-PBE0": -0.008, "r²SCAN": -0.009, "PBEsol": -0.008}, "spin_in_its_sphere_in_HSE06": {"s": -0.001, "p": -0.001, "d": -0.008}, "isotropic_a_MHz": {"HSE06": -9.24, "DD-PBE0": -8.71, "r²SCAN": -10.5, "PBEsol": -6.46}, "core's_part_of_a_in_HSE06_MHz": 1.13, "axial_b_MHz": {"HSE06": 0.95, "DD-PBE0": 1.0, "r²SCAN": 0.93, "PBEsol": 1.09}, "principal_values_in_HSE06_MHz": [-10.5, -9.88, -7.33], "axis_of_b_in_HSE06": "0.33 0.59 0.74", "quadrupole_coupling_eQVzz/h_MHz": {"HSE06": -31.9, "DD-PBE0": -31.8, "r²SCAN": -32.1, "PBEsol": -31.3}, "η_in_HSE06": 0.92}, {"nucleus": "¹⁷O", "count": 1, "role": "the one with the most spin in HSE06", "place_Å": "0.96 0.34 2.12", "neighbours": "2 Zr at 2.17 to 2.27 Å and 1 Sc at 2.24 Å", "spin_on_each_atom": {"HSE06": 0.808, "DD-PBE0": 0.782, "r²SCAN": 0.716, "PBEsol": 0.556}, "spin_in_its_sphere_in_HSE06": {"s": 0.012, "p": 0.657}, "isotropic_a_MHz": {"HSE06": -47.8, "DD-PBE0": -43.5, "r²SCAN": -88.2, "PBEsol": -22.9}, "core's_part_of_a_in_HSE06_MHz": 104, "axial_b_MHz": {"HSE06": -121, "DD-PBE0": -118, "r²SCAN": -109, "PBEsol": -82.5}, "principal_values_in_HSE06_MHz": [-291, 74.2, 73.1], "axis_of_b_in_HSE06": "0.79 0.51 -0.34", "quadrupole_coupling_eQVzz/h_MHz": {"HSE06": -13.7, "DD-PBE0": -13.2, "r²SCAN": -11.8, "PBEsol": -8.26}, "η_in_HSE06": 0.07}, {"nucleus": "¹⁷O", "count": 1, "place_Å": "3.42 0.94 2.10", "from_the_nearest_atom_with_the_most_spin_Å": 2.54, "neighbours": "2 Zr at 2.02 to 2.30 Å and 1 Hf at 2.11 Å", "spin_on_each_atom": {"HSE06": 0.107, "DD-PBE0": 0.118, "r²SCAN": 0.136, "PBEsol": 0.158}, "spin_in_its_sphere_in_HSE06": {"s": 0.003, "p": 0.096}, "isotropic_a_MHz": {"HSE06": -16.5, "DD-PBE0": -15.5, "r²SCAN": -22.4, "PBEsol": -10.5}, "core's_part_of_a_in_HSE06_MHz": 15.7, "axial_b_MHz": {"HSE06": -18.4, "DD-PBE0": -20.1, "r²SCAN": -22.6, "PBEsol": -24.5}, "principal_values_in_HSE06_MHz": [-53.4, 2.12, 1.68], "axis_of_b_in_HSE06": "1.00 -0.03 -0.03", "quadrupole_coupling_eQVzz/h_MHz": {"HSE06": 2.13, "DD-PBE0": 2.13, "r²SCAN": 2.06, "PBEsol": 1.96}, "η_in_HSE06": 0.95}, {"nucleus": "¹⁷O", "count": 1, "place_Å": "-1.56 0.93 1.99", "from_the_nearest_atom_with_the_most_spin_Å": 2.6, "neighbours": "1 Hf at 2.09 Å and 2 Zr at 2.10 to 2.16 Å", "spin_on_each_atom": {"HSE06": 0.033, "DD-PBE0": 0.037, "r²SCAN": 0.046, "PBEsol": 0.057}, "spin_in_its_sphere_in_HSE06": {"s": 0.001, "p": 0.03}, "isotropic_a_MHz": {"HSE06": -6.81, "DD-PBE0": -6.6, "r²SCAN": -8.93, "PBEsol": -4.84}, "core's_part_of_a_in_HSE06_MHz": 4.92, "axial_b_MHz": {"HSE06": -6.18, "DD-PBE0": -6.71, "r²SCAN": -8.03, "PBEsol": -9.17}, "principal_values_in_HSE06_MHz": [-19.2, -0.75, -0.52], "axis_of_b_in_HSE06": "0.91 -0.42 0.04", "quadrupole_coupling_eQVzz/h_MHz": {"HSE06": 1.06, "DD-PBE0": 1.06, "r²SCAN": 1.14, "PBEsol": 1.13}, "η_in_HSE06": 0.67}, {"nucleus": "⁹¹Zr", "count": 1, "place_Å": "-0.01 2.12 2.92", "from_the_nearest_atom_with_the_most_spin_Å": 2.17, "neighbours": "7 O at 2.09 to 2.22 Å", "spin_on_each_atom": {"HSE06": -0.012, "DD-PBE0": -0.012, "r²SCAN": -0.013, "PBEsol": -0.01}, "spin_in_its_sphere_in_HSE06": {"s": -0.003, "p": -0.001, "d": -0.009}, "isotropic_a_MHz": {"HSE06": 12.1, "DD-PBE0": 11.9, "r²SCAN": 11.1, "PBEsol": 8.79}, "axial_b_MHz": {"HSE06": 0.56, "DD-PBE0": 0.51, "r²SCAN": 0.52, "PBEsol": 0.36}, "principal_values_in_HSE06_MHz": [13.2, 11.7, 11.3], "axis_of_b_in_HSE06": "0.67 -0.65 -0.36", "quadrupole_coupling_eQVzz/h_MHz": {"HSE06": 13.9, "DD-PBE0": 13.7, "r²SCAN": 13.0, "PBEsol": 11.5}, "η_in_HSE06": 0.45}, {"nucleus": "¹⁷O", "count": 1, "place_Å": "1.87 0.39 -0.44", "from_the_nearest_atom_with_the_most_spin_Å": 2.72, "neighbours": "1 Hf at 2.06 Å, 1 Sc at 2.10 Å and 1 Zr at 2.20 Å", "spin_on_each_atom": {"HSE06": 0.023, "DD-PBE0": 0.025, "r²SCAN": 0.03, "PBEsol": 0.039}, "spin_in_its_sphere_in_HSE06": {"s": 0.001, "p": 0.022}, "isotropic_a_MHz": {"HSE06": -4.2, "DD-PBE0": -3.89, "r²SCAN": -5.12, "PBEsol": -2.77}, "core's_part_of_a_in_HSE06_MHz": 3.54, "axial_b_MHz": {"HSE06": -4.45, "DD-PBE0": -4.72, "r²SCAN": -5.44, "PBEsol": -6.34}, "principal_values_in_HSE06_MHz": [-13.1, 0.32, 0.18], "axis_of_b_in_HSE06": "-0.20 -0.12 0.97", "quadrupole_coupling_eQVzz/h_MHz": {"HSE06": 1.05, "DD-PBE0": 1.01, "r²SCAN": 0.95, "PBEsol": 0.79}, "η_in_HSE06": 0.99}, {"nucleus": "¹⁷O", "count": 1, "place_Å": "1.58 2.94 1.60", "from_the_nearest_atom_with_the_most_spin_Å": 2.72, "neighbours": "2 Hf at 2.14 to 2.21 Å and 2 Zr at 2.20 to 2.22 Å", "spin_on_each_atom": {"HSE06": 0.018, "DD-PBE0": 0.018, "r²SCAN": 0.018, "PBEsol": 0.017}, "spin_in_its_sphere_in_HSE06": {"p": 0.017}, "isotropic_a_MHz": {"HSE06": -2.21, "DD-PBE0": -1.61, "r²SCAN": -1.84, "PBEsol": 0.39}, "core's_part_of_a_in_HSE06_MHz": 2.83, "axial_b_MHz": {"HSE06": -3.73, "DD-PBE0": -3.73, "r²SCAN": -3.69, "PBEsol": -3.08}, "principal_values_in_HSE06_MHz": [-9.68, 1.53, 1.52], "axis_of_b_in_HSE06": "0.32 0.94 -0.09", "quadrupole_coupling_eQVzz/h_MHz": {"HSE06": -1.65, "DD-PBE0": -1.65, "r²SCAN": -1.67, "PBEsol": -1.55}, "η_in_HSE06": 0.37}, {"nucleus": "¹⁷⁷Hf", "count": 1, "place_Å": "2.98 1.96 0.31", "from_the_nearest_atom_with_the_most_spin_Å": 3.16, "neighbours": "7 O at 2.06 to 2.26 Å", "spin_on_each_atom": {"HSE06": -0.004, "DD-PBE0": -0.004, "r²SCAN": -0.004, "PBEsol": -0.004}, "spin_in_its_sphere_in_HSE06": {"d": -0.004}, "isotropic_a_MHz": {"HSE06": -1.7, "DD-PBE0": -1.46, "r²SCAN": -1.67, "PBEsol": -2.08}, "axial_b_MHz": {"HSE06": 0.21, "DD-PBE0": 0.26, "r²SCAN": 0.35, "PBEsol": 0.5}, "principal_values_in_HSE06_MHz": [-1.92, -1.89, -1.29], "axis_of_b_in_HSE06": "-0.31 -0.26 0.92"}], "agreement_between_methods": {"about": "Each is against HSE06. The overlap is 1 − Σ|s − s′|/Σ(|s| + |s′|) over all atoms, and is 1 where their spins are the same. The counts and the mean are over the shells above that have a principal value of 5 MHz or more in HSE06, and the mean is of the changes' sizes, in the principal value whose axis lies nearest to that of HSE06's largest. DD-PBE0 has nearly HSE06's share of exact exchange in this host, so their agreement is little test.", "DD-PBE0": {"overlap_of_the_atoms'_spins": 0.98, "shells_with_the_same_sign_of_a": "7 of 7", "same_strongest_shell": true, "mean_change_in_the_largest_principal_value_percent": 4}, "r²SCAN": {"overlap_of_the_atoms'_spins": 0.91, "shells_with_the_same_sign_of_a": "7 of 7", "same_strongest_shell": true, "mean_change_in_the_largest_principal_value_percent": 16}, "PBEsol": {"overlap_of_the_atoms'_spins": 0.76, "shells_with_the_same_sign_of_a": "6 of 7", "same_strongest_shell": true, "mean_change_in_the_largest_principal_value_percent": 26}}, "host_crystal": {"space_group": "Pc", "primitive_cell_Å": ["0.0000 5.0511 0.0000", "-0.0077 0.0000 5.0781", "5.2654 0.0000 -0.0080"], "supercell_matrix": [[-2, 1, -1], [1, -2, -1], [-1, -2, 1]], "nearest_image_Å": 12.5}, "run_times": ["a rough start in PBEsol or PBEsol+U, an HSE06 relaxation, and the couplings in HSE06 and then in the three other methods, in VASP (143 atoms): 9,679 s on 16 vCPUs (Intel Xeon)."]}